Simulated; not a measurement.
{"reaction": "AlMe2Cl(NCMe) → AlMe2Cl + MeCN", "what": "Loss of NCMe from (acetonitrile)chlorodimethylaluminium as a neutral molecule, in the gas", "ligands": {"Me": "methyl", "NCMe": "acetonitrile"}, "about": "Each species is calculated as one uncharged molecule in vacuum, in its lowest form found, whatever its form in a real solid, liquid or vapour. Molecules are chosen to fill series, and some have never been made.", "series": ["Loss of L from AlMe2ClL as a neutral molecule, in the gas"], "method": {"program": "The DFT code, in Gaussian basis sets, with all electrons and scalar relativity (X2C).", "structures": "Shapes, conformers and spins were searched with the learned potential OrbMol-v2. The lowest few of each spin were then relaxed in PBE0-D3(BJ), which also gave the harmonic vibrations. That used x2c-TZVPPall on C and H, and the energies' basis on other atoms.", "energies": "Single points on those structures, each with a search for lower electronic states, in x2c-TZVPPall (quadruple zeta from K on) with added diffuse functions, and with no counterpoise correction. Open shells are unrestricted, and so is a singlet where that lowers it. Each species has the spin that is lowest in ωB97M-V, which is the main method. ωB97M(2) is a double hybrid.", "CCSD(T)": "On restricted Hartree–Fock orbitals, in x2c-TZVPPall, plus MP2's change on going to x2c-QZVPPall with added diffuse functions. Hf to Hg instead have cc-pwCVTZ-PP and cc-pwCVQZ-PP, with core potentials. The valence is correlated, with any shells just under it, and the rest is frozen. It isn't extrapolated to a complete basis.", "thermal_terms": "An ideal gas at 1 bar, of rigid rotors with PBE0-D3(BJ)'s unscaled harmonic vibrations. The entropy of modes under about 100 cm⁻¹ is damped by Grimme's formula. Only one conformer counts, so entropies and free energies of floppy molecules are rough. All the methods share these terms, and the spin–orbit shift.", "charges_and_bond_orders": "Intrinsic charges and spin populations come from the DFT code's own form of intrinsic atomic orbitals, and bond orders are Wiberg–Mayer indices in similar orbitals.", "spin_orbit_coupling": "Only degenerate radicals' first-order lowering is counted, from their PBE0 orbitals, or for a free atom from the DFT code's built-in PBE atom."}, "check_against_measurements": "On 25 measured binding enthalpies of neutral ligands (mostly CO on transition metals, and amines and ethers on group 13), ωB97M-V is off by a mean of 13 kJ/mol (12%), and misses the marks that were set beforehand. Its changes between like molecules are 52% off, and 23 of the 27 clear ones have the right sign. The other methods' mean errors are PBE0-D3(BJ) 14% (a miss), r²SCAN-D4 17% (a miss), ωB97M(2) 27% (a miss), CCSD(T) 9.9% on 18. CCSD(T)'s leaves out 2 cases with a free Cu atom or opposed spins, withheld by a rule made after this check showed that such values can be far off.", "check_of_the_search": "Of 139 random reactions that were searched again, with 2.5 times the effort and other random starts, 0 of 263 species and 2 of 32 saddles came out over 4 kJ/mol lower. The largest fall in a barrier was 41 kJ/mol (13%). The reaction enthalpies moved by a mean of 0.1 kJ/mol (0.04%). That leaves out 1 whose repeat hadn't ended.", "products_less_reactants": {"enthalpy_at_298_K_kJ_per_mol": {"ωB97M-V": 80.5, "PBE0-D3(BJ)": 83.9, "r²SCAN-D4": 86.9, "ωB97M(2)": 80.9, "CCSD(T)": 81.8}, "agreement": "The 5 values agree on its sign. They span 6 kJ/mol, or 8% of ωB97M-V's.", "its_parts_kJ_per_mol": {"ωB97M-V electronic energy": 86.2, "spin–orbit shift": 0.0, "PBE0-D3(BJ) zero-point energy": -5.5, "heating to 298 K": -0.2}, "PBE0-D3(BJ)_entropy_at_298_K_J_per_mol_K": 144, "ωB97M-V_Gibbs_energy_at_1_bar_kJ_per_mol": {"298 K": 37, "500 K": 7, "700 K": -23}, "D3(BJ)_dispersion's_part_of_PBE0's_value_kJ_per_mol": 8.9}, "the_broken_bond_in_PBE0-D3(BJ)": {"ligand": "NCMe", "distances_Å": {"Al–N": 2.034}, "bond_order": 0.42, "relaxed_force_constant_N_per_m": 92, "ligand's_intrinsic_charge_e": 0.24, "ligand's_Bader_charge_e": 0.0, "electronic_energy_to_part_the_unrelaxed_fragments_kJ_per_mol": 110, "their_relaxation_afterwards_kJ_per_mol": {"the rest": -21, "the ligand": 0}}, "ceilings_on_the_rate": {"method": "A rough ceiling, as no path was searched: the equilibrium constant, times the rate at which the two products would rejoin if every collision of hard spheres 5 Å across did so, and at most kT/h. A barrier to rejoining, a change of spin or the need to line up makes the real rate lower, perhaps by powers of ten. It's the forward rate alone, in the high-pressure limit, so a small molecule at a reactor's pressure can be far slower, and a surface far faster. The rates aren't checked against measurements, and an error of 10 kJ/mol changes one 8-fold at 300 °C. The methods share their entropies, whose error can be tenfold too, and isn't in the spread.", "200 °C": {"log10_of_the_rate_per_s": {"ωB97M-V": 8.6, "PBE0-D3(BJ)": 8.3, "r²SCAN-D4": 7.9, "ωB97M(2)": 8.6, "CCSD(T)": 8.5}, "spread_across_methods_in_powers_of_ten": 0.7, "in_ωB97M-V": {"set_by": "the products' parting", "ΔH_kJ_per_mol": 78, "log10_of_the_prefactor_of_exp(−ΔH/RT)_per_s": 17.2}}, "300 °C": {"log10_of_the_rate_per_s": {"ωB97M-V": 10.2, "PBE0-D3(BJ)": 9.9, "r²SCAN-D4": 9.6, "ωB97M(2)": 10.1, "CCSD(T)": 10.1}, "spread_across_methods_in_powers_of_ten": 0.6, "in_ωB97M-V": {"set_by": "the products' parting", "ΔH_kJ_per_mol": 76, "log10_of_the_prefactor_of_exp(−ΔH/RT)_per_s": 17.1}}, "400 °C": {"log10_of_the_rate_per_s": {"ωB97M-V": 11.2, "PBE0-D3(BJ)": 11.0, "r²SCAN-D4": 10.7, "ωB97M(2)": 11.2, "CCSD(T)": 11.1}, "spread_across_methods_in_powers_of_ten": 0.5, "in_ωB97M-V": {"set_by": "the products' parting", "ΔH_kJ_per_mol": 75, "log10_of_the_prefactor_of_exp(−ΔH/RT)_per_s": 17.0}}}, "species": [{"species": "AlMe2Cl(NCMe)", "name": "(acetonitrile)chlorodimethylaluminium", "formula": "C4H9AlClN", "spin": "singlet", "starts_relaxed": {"by the learned potential": 48, "by DFT, until clearly higher": 1}, "in_PBE0-D3(BJ)": {"bonds_to_the_centre": [{"ligand": "Me", "count": 2, "distances_Å": {"Al–C": 1.958}, "bond_order": 0.78, "relaxed_force_constant_N_per_m": 225, "ligand's_intrinsic_charge_e": -0.42}, {"ligand": "Cl", "count": 1, "distances_Å": {"Al–Cl": 2.159}, "bond_order": 0.81, "relaxed_force_constant_N_per_m": 191, "ligand's_intrinsic_charge_e": -0.46}, {"ligand": "NCMe", "count": 1, "distances_Å": {"Al–N": 2.034}, "bond_order": 0.42, "relaxed_force_constant_N_per_m": 92, "ligand's_intrinsic_charge_e": 0.24}], "angles_degrees": {"C–Al–C": [122], "C–Al–Cl": [114], "C–Al–N": [102], "Cl–Al–N": [97]}, "centre's_charge_e": {"intrinsic": 1.05, "Bader": 2.38}, "dipole_moment_D": 8.7, "highest_filled_level_eV": -6.85, "orbital_gap_eV": 5.9, "zero_point_energy_kJ_per_mol": 314.6, "entropy_at_298_K_J_per_mol_K": 448, "strongest_harmonic_infrared_bands_[cm⁻¹,km/mol]": [[694, 136], [704, 106], [729, 129], [1215, 63], [2441, 77]], "atoms_Å": "Al 0.000 0.000 0.000; C -1.284 0.373 -1.430; H -1.065 -0.197 -2.338; H -2.298 0.102 -1.120; H -1.305 1.433 -1.696; C 0.480 -1.826 0.514; H 0.725 -2.447 -0.354; H -0.352 -2.314 1.030; H 1.335 -1.851 1.195; Cl -0.064 1.399 1.643; C 3.947 1.704 -1.670; C 2.715 1.125 -1.199; N 1.737 0.675 -0.815; H 4.713 0.931 -1.743; H 4.276 2.472 -0.970; H 3.792 2.153 -2.652"}}, {"species": "AlMe2Cl", "name": "chlorodimethylaluminium (DMAC)", "formula": "C2H6AlCl", "spin": "singlet", "starts_relaxed": {"by the learned potential": 16, "by DFT, until clearly higher": 1}, "in_PBE0-D3(BJ)": {"bonds_to_the_centre": [{"ligand": "Me", "count": 2, "distances_Å": {"Al–C": 1.941}, "bond_order": 0.83, "relaxed_force_constant_N_per_m": 238, "ligand's_intrinsic_charge_e": -0.37}, {"ligand": "Cl", "count": 1, "distances_Å": {"Al–Cl": 2.114}, "bond_order": 0.94, "relaxed_force_constant_N_per_m": 235, "ligand's_intrinsic_charge_e": -0.39}], "angles_degrees": {"C–Al–C": [128], "C–Al–Cl": [116]}, "centre's_charge_e": {"intrinsic": 1.14, "Bader": 2.31}, "dipole_moment_D": 2.12, "highest_filled_level_eV": -7.92, "orbital_gap_eV": 7.22, "zero_point_energy_kJ_per_mol": 189.9, "entropy_at_298_K_J_per_mol_K": 350, "strongest_harmonic_infrared_bands_[cm⁻¹,km/mol]": [[454, 36], [693, 64], [722, 99], [748, 165], [1220, 48]], "atoms_Å": "Al 0.000 0.000 0.000; C -1.931 0.052 -0.186; H -2.400 -0.671 0.487; H -2.225 -0.234 -1.200; H -2.353 1.036 0.026; C 1.180 1.457 0.505; H 0.649 2.398 0.658; H 1.944 1.617 -0.261; H 1.714 1.215 1.428; Cl 0.928 -1.859 -0.391"}}, {"species": "MeCN", "name": "acetonitrile", "formula": "C2H3N", "smiles": "CC#N", "spin": "singlet"}], "run_times": ["search over shapes, conformers and spins, with the learned potential OrbMol-v2, 3 runs (6 to 16 atoms): 12 to 86 s each on 4 vCPUs (AMD EPYC, Intel Xeon).", "PBE0-D3(BJ) relaxations and vibrations, in the DFT code (16 atoms): 95 s on 8 vCPUs (AMD EPYC).", "single points in four functionals, with PBE0's charges and bond orders, in the DFT code (16 atoms): 57 s on 8 vCPUs (AMD EPYC).", "PBE0-D3(BJ) relaxations and vibrations, in the DFT code, 2 runs (6 to 10 atoms): 22 to 24 s each on 4 vCPUs (AMD EPYC).", "single points in four functionals, with PBE0's charges and bond orders, in the DFT code, 2 runs (6 to 10 atoms): 14 to 35 s each on 4 vCPUs (AMD EPYC).", "CCSD(T) in a triple-zeta basis, and MP2 in a quadruple-zeta one, in the DFT code (16 atoms): 152 s on 16 vCPUs (AMD EPYC).", "CCSD(T) in a triple-zeta basis, and MP2 in a quadruple-zeta one, in the DFT code (10 atoms): 15 s on 8 vCPUs (AMD EPYC).", "CCSD(T) in a triple-zeta basis, and MP2 in a quadruple-zeta one, in the DFT code (6 atoms): 6 s on 4 vCPUs (AMD EPYC).", "PBE0-D3(BJ) single points of the two unrelaxed fragments, in the DFT code (10 atoms): 7 s on 4 vCPUs (AMD EPYC)."]}